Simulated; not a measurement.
{"formula": "AuSe6Br2", "space_group": "P-1", "property": "Mössbauer parameters", "of": {"nucleus": "197Au"}, "method": {"name": "r²SCAN+rVV10", "program": "dft", "known_error": "Those of linear gold(I) were 11 to 38% too small, and those of square-planar gold(III) up to 1.9 mm/s off, most of all where the measured one is near zero. These runs use the DFT code's usual PAW data, as the ground state did."}, "notes": ["The hyperfine field rests on the calculated magnetic order, leaves out its orbital and dipolar parts, which can be as large, and isn't given as a value. It has hardly been tested at this nucleus, and may be several times off.", "Spin–orbit coupling is left out, which can move the gradients at and beside Au. In our tests it moved some heavy elements' by next to nothing, and Bi's in Bi₂Se₃ by over half.", "The gradients are those of the magnetic state, whose order, uneven filling of the orbitals or slight distortion can give a site a gradient or an asymmetry that the structure's symmetry forbids.", "The remaining notes are on the crystal's structure and ground state.", "A non-collinear magnetic order, of which none was calculated, may be lower.", "r²SCAN+rVV10 can choose the wrong magnetic order, or give one to a crystal that really has none."], "caution": "The crystal's structure or ground state is in some doubt; see the notes after the results.", "structure": {"cell": {"a": 4.299, "b": 7.752, "c": 8.038, "alpha": 66.51, "beta": 87.55, "gamma": 83.39}, "sites": [["Au", "1a", 0, 0, 0], ["Se", "2i", 0.0752, 0.516, 0.7634], ["Se", "2i", 0.1637, 0.7223, 0.2888], ["Se", "2i", 0.1562, 0.2231, 0.4809], ["Br", "2i", 0.429, 0.8392, 0.8493]], "relaxed_in": "r²SCAN+rVV10", "starting_structure": "a calculated one, made by putting other elements into a structure from the Materials Project or the Crystallography Open Database and relaxing it with the learned potential PET-OMat"}, "values": {"sites": {"Au": {"isomer_shift_mm_per_s": null, "quadrupole_splitting_mm_per_s": 1.82, "Vzz_1e21_V_per_m2": 15.7, "asymmetry": 0.76, "Vzz_axis": "at 89° to its shortest bond (to Se)", "contact_hyperfine_field_T": null}}}, "ground_state": {"method": "r²SCAN+rVV10", "program": "dft", "energy_above_hull_meV_per_atom": 27, "magnetic_order": "antiferromagnetic"}, "notes_on_the_results": {"notes": ["The parameters are for atoms at rest. Velocities are for the γ ray of 77.3 keV. The splitting has the sign of eQVzz, for the ground level's tabulated quadrupole moment Q of +547 mb (Stone, IAEA, INDC(NDS)-0833, 2021).", "At Au the isomer shift comes out as −0.80 mm/s.", "At Au the calculation gives a contact hyperfine field of size 41.2 T.", "By Löwdin's projections in the DFT code, Au's d orbitals hold 9.57 electrons, and dxy + dx²−y² − (dxz + dyz)/2 − dz² is −0.29, with z along the axis of Vzz. These counts move charge from anions to cations, so they compare only between sites with like neighbours, and to about 0.03 electron. A positive imbalance makes Vzz more positive, but uneven p orbitals, which aren't counted, often outweigh it.", "The isomer shift is against a source in Pt, from the density at the nucleus by a straight line that is fitted to the measured shifts of 12 sites. It misses those by nearly a fifth of their range, so the shift isn't given as a value.", "The remaining notes are on the crystal's structure and ground state.", "In r²SCAN+rVV10, a gap as narrow as this crystal's is often half the real one, or less."]}, "run_times": {"this_property": ["r²SCAN+rVV10 single point with electric field gradients (18 atoms, 180 k-points, spin-polarised): 60 s on 16 vCPUs (Intel Xeon).", "r²SCAN+rVV10 single point (18 atoms, 180 k-points, spin-polarised): 2.7 min on 16 vCPUs (Intel Xeon).", "Together these used 59 vCPU-minutes."]}}